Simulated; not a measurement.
{"formula": "Sr2BiInTe5", "space_group": "Cmc2_1", "property": "Bader charges", "method": {"name": "r²SCAN+rVV10, with Bader's analysis of the density", "program": "our DFT code", "known_error": "In our tests on over 100 crystals, our DFT code's and VASP's mean charges of an element differed by 0.01 e in the median, and by about 0.3 e at most, in perchlorates, where our DFT code's match a calculation with all the electrons."}, "notes": ["Sites are numbered by element in the order of the structure's list, and are given only where an element's atoms differ by 0.05 e or more.", "A Bader charge is not an oxidation state: in a salt it's usually smaller, and in an alloy it also counts how the atoms share the space.", "Our own script averages the atoms' charges, and gives any maximum of the density on a bond between two like atoms of a non-metal or metalloid to those atoms.", "The values leave out spin–orbit coupling.", "The remaining notes are on the crystal's structure and ground state.", "Without spin–orbit coupling, the gap in r²SCAN+rVV10 of a compound of Pb, Bi or Po can be far wider than the real one, as it is in PbTe and Bi₂Te₃.", "With spin–orbit coupling a gap in r²SCAN+rVV10 is usually too narrow, so it needn't be nearer the real one than the gap without."], "values": {"mean_charges_e": {"Sr": 1.51, "Bi": 0.83, "In": 0.77, "Te": -0.92}, "charges_of_unlike_sites_e": {"Te1": -0.69, "Te2": -0.91, "Te3": -0.86, "Te4": -1.09, "Te5": -1.05}, "mean_basin_volumes_Å3": {"Sr": 21.1, "Bi": 26.4, "In": 22.9, "Te": 43.7}}, "structure": {"cell": {"a": 4.483, "b": 19.969, "c": 13.857}, "sites": [["Sr", "4a", 0, 0.1118, 0], ["Sr", "4a", 0, 0.1276, 0.3664], ["Bi", "4a", 0, 0.2144, 0.6586], ["In", "4a", 0, 0.439, 0.2404], ["Te", "4a", 0, 0.0469, 0.6203], ["Te", "4a", 0, 0.2812, 0.0058], ["Te", "4a", 0, 0.3081, 0.3231], ["Te", "4a", 0, 0.3619, 0.6806], ["Te", "4a", 0, 0.495, 0.9138]], "relaxed_in": "r²SCAN+rVV10", "starting_structure": "a calculated one from the Alexandria database"}, "ground_state": {"method": "r²SCAN+rVV10", "program": "our DFT code", "energy_above_hull_meV_per_atom": 13, "magnetic_order": "none"}, "run_times": {"this_property": ["Our DFT code, r²SCAN+rVV10 single point with Bader charges (18 atoms, 81 k-points): 34 s on 16 vCPUs (AMD EPYC)."]}}